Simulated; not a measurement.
{"step": "NbI* + H* → Nb* + HI*", "face": "NbSi₂(10-12)", "about": "Part of a network of reactions for the thermal atomic layer deposition of NbSi2 on itself. The slab was cut from the crystal at rev-vdW-DF2's lattice (a = 4.810, c = 6.607 Å), and is 7.6 Å thick, with its lowest 52% of atoms held and Si outermost. In rev-vdW-DF2 it had the lowest surface energy, by only 1 to 3%, of 24 endings of 6 low-index faces that aren't polar, each in its smallest cell, at chemical potentials midway between those of the film's equilibria with its two neighbouring solids. In rev-vdW-DF2's tests of this slab with Cl, CO and an adatom, a finer k-mesh than the energies' moved an energy of adsorption by up to 0.006 eV (0.5%), a wider cell (where the site was the same) by 0.01 eV (1.0%), and more held layers by 0.03 eV (2.5%), where the percentages are of those energies' mean size.", "method": "Plane-wave PAW DFT in our DFT code. rev-vdW-DF2 made the structures and vibrations, from starts that learned potentials proposed, and r²SCAN+rVV10, optB88-vdW and RPBE are single points on those structures. optB88-vdW is close kin to rev-vdW-DF2, so their agreement shows little, and RPBE has no dispersion, so it binds large fragments too weakly. A star marks what is adsorbed. Each fragment is alone in its cell on a clean face, where a film that grows is crowded and rough. Energies are electronic, with no zero-point energy unless they say so. The slab is Nb27Si60, with its lowest 45 atoms held, in a cell of 1.53 nm² by 25 Å, with a dipole correction. Its k-mesh is 2×2 shifted for structures and 3×3 shifted for energies, which are extrapolated from a Gaussian smearing of 0.2 eV. Each energy had a search for lower electronic states. rev-vdW-DF2's also tested for a magnet, and the other methods have spin only where it found one. Wavenumbers are with the slab held still, so by the reduced mass the stretch of a bond to one of its atoms is too low, by up to about half where that atom is much the lighter. Reactants and products are each at their lowest found, and apart, from runs that aren't among those timed here. Atoms count as bonded within 1.22 times the sum of their covalent radii plus 0.1 Å, and hollows of different stacking aren't told apart.", "search": "The learned potential PET-MAD began 18 scans and 40 guesses with the bonds half made, and refined the lowest, which it also tried at 24 other places. Another learned potential climbed from 32 copies of the lowest tops. DFT tried 4 of the lowest paths, and a lower one may exist. Moves between sites and conformers are taken to be faster than the step. One calculator jumped between all these structures, which is the likely cause of any warning on its trajectory's energy.", "known_errors": ["Against 15 barriers of small molecules on Ru, Rh, Ir and NiAl, derived from measurements (three are those of functionals that match molecular beams, one of them RPBE), the mean absolute error was 0.41 eV (46% of the mean size) in rev-vdW-DF2, 0.50 (55%) in r²SCAN+rVV10, 0.35 (39%) in optB88-vdW and 0.16 (18%) in RPBE. On average rev-vdW-DF2 put the 7 from the gas 0.56 eV (77%) too low, the 5 splittings on the surface 0.29 eV (31%) too low and the 3 recombinations 0.28 eV (22%) too high. In rev-vdW-DF2, 29 differences between them of over 0.2 eV (0.87 on average) were 58% off, and 86% had the right sign. So rev-vdW-DF2 missed our pass mark (0.2 eV and 25%, with differences under 50% off and 85% right in sign). RPBE met it. Trends between faces are barely tested. No measured case had a halogen, a precursor or a large ligand, or was on Mo or a silicide.", "In all 26 whole reactions that were checked against tabulated enthalpies (of metal halides, carbonyls and RuO₄), all four methods put the way from the gaseous precursor to the film too far uphill, by a mean 1.6 to 1.9 eV a molecule (47% to 57% of the mean size). Their spread doesn't show this error, and how it's shared among the steps is unknown.", "A random 162 steps were searched again on PET-MAD alone, about three times as hard and from another seed. In rev-vdW-DF2 its top was over 0.1 eV lower (about 14% of a typical barrier) in 24, and that much higher in 11. Only 10 of the lower ones were converged saddles that lead to the products, and those were at most 0.5 eV lower.", "As a test of the program alone, VASP made r²SCAN+rVV10 single points on the same structures for 1099 steps of smaller fragments without spin. Its barriers differed from our DFT code's by a mean 0.004 eV (0.6% of their mean size), and by at most 0.03."], "outcome": "The top is a saddle that was converged on DFT's forces, with a negative curvature along its mode. DFT relaxations from its two sides gave the structures before and after it. Those could stop at 0.05 eV/Å, so either may be a shelf and no true minimum.", "top_above_the_reactants_eV": {"rev-vdW-DF2": 2.51, "r²SCAN+rVV10": 2.72, "optB88-vdW": 2.51, "RPBE": 2.41, "range": "0.31 eV, 12% of their mean size (0.21 eV without RPBE)"}, "reaction_energy_eV": {"rev-vdW-DF2": 2.39, "r²SCAN+rVV10": 2.38, "optB88-vdW": 2.42, "RPBE": 2.5, "range": "0.12 eV, 5% of their mean size (0.04 eV without RPBE)", "signs": "agree"}, "rates": {"about": "By transition-state theory, at kT/h over the highest in free energy of the top and the two sides, with no tunnelling, diffusion or count of equivalent paths. Where two fragments meet, a constant is per site, and is to be multiplied by both coverages. The adsorbate's atoms vibrate harmonically on a rigid slab, with imaginary modes and those under 50 cm⁻¹ raised to that, which understates the entropy of what is loosely bound.", "°C": [200, 300, 400], "forward": {"rev-vdW-DF2_zero_point_change_to_the_top_eV": -0.05, "rev-vdW-DF2_prefactor_over_the_top_at_300_°C_per_s": "1.3e+13", "log10_rate_constant_per_s": {"rev-vdW-DF2": [-13.1, -8.5, -5.2], "r²SCAN+rVV10": [-15.4, -10.3, -6.8], "optB88-vdW": [-13.2, -8.5, -5.2], "RPBE": [-12.9, -8.1, -4.8], "range": [2.5, 2.2, 2.0], "range_without_RPBE": [2.3, 1.8, 1.6]}}, "backward": {"rev-vdW-DF2_zero_point_change_to_the_top_eV": -0.03, "rev-vdW-DF2_prefactor_over_the_top_at_300_°C_per_s": "3.9e+12", "log10_rate_constant_per_s": {"rev-vdW-DF2": [11.6, 11.8, 11.9], "r²SCAN+rVV10": [9.2, 9.9, 10.3], "optB88-vdW": [11.9, 12.0, 12.1], "RPBE": [13.0, 13.1, 13.1], "range": [3.8, 3.2, 2.8], "range_without_RPBE": [2.7, 2.1, 1.8]}}}, "in_rev-vdW-DF2": {"apart": {"NbI*": "Nb to 2 Nb and 5 Si", "H*": "H to 1 Nb and 1 Si", "Nb*": "Nb to 3 Nb and 6 Si", "HI*": "I to 1 Nb"}, "along_the_path": {"before": {"eV_against_the_top_on_the_structures_mesh": -2.34, "parting_Nb1–I2_Å": 2.67, "forming_I2–H3_Å": 3.39, "bonded": "Nb to 2 Nb and 5 Si; H to 1 Nb"}, "top": {"eV_against_the_top_on_the_structures_mesh": 0.0, "parting_Nb1–I2_Å": 4.65, "forming_I2–H3_Å": 1.67, "bonded": "Nb to 2 Nb and 5 Si"}, "after": {"eV_against_the_top_on_the_structures_mesh": -0.02, "parting_Nb1–I2_Å": 5.27, "forming_I2–H3_Å": 1.67, "bonded": "Nb to 2 Nb and 5 Si"}}, "at_the_top": {"bonds_to_the_slab_Å": {"Nb1–Si(s)": [2.48, 2.53, 2.62, 2.66, 2.74], "Nb1–Nb(s)": [3.09, 3.14]}, "own_bonds_Å": {"I2–H3": 1.67}, "bader_charge_e": 0.57, "bader_charges_e": {"Nb1": 0.66, "I2": -0.04, "H3": -0.05}, "work_function_eV": {"clean": 4.98, "with_it": 4.68}, "d_band_centre_of_the_bonded_atoms_when_clean_eV": 0.64, "largest_move_of_a_slab_atom_Å": 0.31, "wavenumbers_cm-1": "13i 13 31 118 170 180 211 293 1764", "structure_Å": "Nb1 0.00 0.00 0.82; I2 2.50 2.97 3.38; H3 2.05 3.81 2.00; Si(s) -0.19 0.11 -1.65; Nb(s) -2.58 -0.80 -0.69; Nb(s) 0.58 2.67 -0.73; Si(s) 1.65 -1.40 -0.67; Si(s) -0.76 -2.51 0.02; Si(s) 2.35 0.93 0.00; Si(s) -1.81 1.63 0.14"}}, "notes": ["In RPBE the top lies below the reactants or the products, so the barrier is only the rise to the higher of those."], "notes_on_the_results": {"doubts": ["Nb* moves an atom of the slab by 0.81 Å, so it doesn't simply lie on the face as that was cut."]}, "run_times": ["a search for a fragment's poses with the learned potential PET-MAD (89 atoms): 179 s on 16 vCPUs (AMD EPYC).", "a search for a step's saddles with the learned potential PET-MAD (90 atoms): 833 s on 16 vCPUs (AMD EPYC).", "rev-vdW-DF2 search for a saddle and its ends in our DFT code, with the learned potential PET-MAD choosing the steps, 2 runs (90 atoms): 668 to 799 s each on 16 vCPUs (AMD EPYC).", "rev-vdW-DF2 relaxation of a slab in our DFT code (87 atoms): 33 s on 16 vCPUs (AMD EPYC).", "rev-vdW-DF2 single point on a slab in our DFT code, with a search for lower electronic states, 3 runs (87 to 90 atoms): 16 to 811 s each on 16 vCPUs (AMD EPYC, Intel Xeon).", "r²SCAN+rVV10 single point on a slab in our DFT code, with a search for lower electronic states, 2 runs (87 to 90 atoms): 89 to 113 s each on 16 vCPUs (AMD EPYC).", "optB88-vdW single point on a slab in our DFT code, with a search for lower electronic states, 2 runs (87 to 90 atoms): 47 to 48 s each on 16 vCPUs (AMD EPYC).", "RPBE single point on a slab in our DFT code, with a search for lower electronic states, 2 runs (87 to 90 atoms): 24 to 111 s each on 16 vCPUs (AMD EPYC, Intel Xeon).", "searches for saddles and their ends with a learned potential, and not DFT (90 atoms): 43 s on one shared H100.", "rev-vdW-DF2 force constants of an adsorbate by finite differences in our DFT code (90 atoms): 381 s on 16 vCPUs (AMD EPYC)."]}